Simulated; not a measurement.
{"property": "formation energy and charge levels of a defect in a 2D semiconductor or insulator", "host": "monolayer HfS₂ (1T)", "formula": "HfS2", "defect": "Pd on a site of Hf", "symbol": "Pd_Hf", "series": ["Atoms on a site of Hf, in monolayer HfS₂, with what is put in changing", "Monolayers with Pd on the site of a cation, with the host changing"], "method": "Plane-wave PAW DFT in our DFT code, on a free-standing monolayer that repeats only in its plane, with no symmetry and no vibrations. r²SCAN+rVV10 made 72 rough relaxations in a cell of 36 sites at one k-point, from different sites, remade bonds, random moves and net spins, and from the lowest neutral shapes among 120 relaxations in a learned potential. The search had no starts from the learned potential PET-MAD. In 3,051 other cases its starts gave a neutral form over 0.1 eV (4% of a typical gap) below the other first starts' in 1.0%, and such a form of another defect in 2.4%. That test covered only neutral states. r²SCAN+rVV10 relaxed the lowest few at each charge in the main cell of 108 sites at Γ, and HSE06, which has no dispersion here, relaxed the lowest few of those, and each charge's shape at the next. r²SCAN+rVV10 also tried HSE06's lowest. rev-vdW-DF2 relaxed only r²SCAN+rVV10's lowest, or failing that HSE06's. Each of these three functionals has its own lattice, which is held. Forces were brought under 0.025 eV/Å. The charges from −2 to +2 were tried. The screened hybrid is a single point on HSE06's structure. It is r²SCAN with a share of exact exchange that follows the sheet's calculated screening, from 10% at short range to 100% at long range. Spin–orbit coupling is only in the values that name it, which are single points with any moment along the normal. Each listed charge's lowest state in the main cell was tested by our DFT code's search for lower electronic states. A charged cell is corrected to a lone defect by our own form of the dielectric-slab correction (after Komsa and others, Phys. Rev. X 4, 031044), with r²SCAN+rVV10's static polarisabilities and the far atoms' potentials.", "lab_check_and_known_error": "This kind missed its lab check for levels, sites and ionisation energies, and passed it for the type of doping. The levels were measured by tunnelling in Mo and W dichalcogenides on substrates, while these sheets are free, and are themselves uncertain by 0.1 to 0.35 eV. With spin–orbit shifts added, HSE06's one-electron levels missed 21 measured depths by 0.30 eV on average (14% of the gap, against a mark of 10%), mostly by being shallower, and ordered 87% of clearly different pairs rightly. Its charge transition levels missed 12 by 0.29 eV (15%), the screened hybrid's by 0.27 (14%), and both ordered only 55% rightly. HSE06 had the measured type of doping in 24 of 26 cases, and the site, shape or spin in 10 of 14, some of them measured on thicker crystals, and two hosts' ionisation energies missed by 3% on average. Before doubtful measurements were set aside those were 25 of 29, 10 of 15 and, for three hosts, 6%. No formation energy was checked against a measurement. In r²SCAN+rVV10, and mostly in Mo and W dichalcogenides, a cell about twice as large moved formation energies and levels by 0.02 eV on average (under 1% of the mean energy or gap), though a shallow carrier's can move by 0.2. In that functional VASP repeated 49 formation energies to 0.02 eV on average (0.7% of their mean size), and 99 levels to under 0.01 eV (0.3% of the gap). In 59 cases from across this kind, a search with three times the starts found an HSE06 state that was over 0.1 eV lower (4% of a typical gap) at 10 of 195 charges, by up to 0.85 eV, though at none in a Mo or W dichalcogenide.", "definitions": "A defect counts as named while its guests stay near their sites and no other atom leaves its own by most of a bond. Other defects of the same atoms, such as swaps, weren't searched in full. Charge transition levels are thermodynamic, between the lowest shapes and spins found at each charge, and include the weakly screened energy of charging a sheet in vacuum. Of the band gaps, only the screened hybrid's and G₀W₀'s have that energy too, so a level just beyond another method's edge (a negative depth) can be inside a free sheet's gap. The screened hybrid's depths can be a few tenths of an eV too large, as its gap is mostly wider than G₀W₀'s and lacks spin–orbit coupling. A substrate or a dielectric would narrow the gap, and make donors and acceptors shallower. A carrier spreads over the cell if its mean weight on the outer half of the atoms is over 60% of that on all. A charge that is only such a carrier isn't counted, and a method that doesn't hold a charge has no value for its levels. A defect that is positive at mid-gap acts as a donor, and one that is negative as an acceptor, while a neutral one may still be a deep trap. There two charges are given where a level lies within 0.1 eV, and a neutral defect's spread carrier counts as given up. The screening length is 2π times the in-plane polarisability. One-electron levels are Kohn–Sham eigenvalues above that method's valence band, aligned by the far atoms with no charge correction. They're among the ten bands on either side of the last filled one, less those that spread over the cell. Without spin or spin–orbit coupling each holds two electrons. HSE06's solid reservoirs have r²SCAN+rVV10's cells, which are scaled to its own minimum unless they hold layers, chains or molecules. In a limit that is rich in one of the host's elements, the monolayer sets the other's, and no further compound is considered. A method in which the monolayer is unstable against its elements has no such limits. Heights count from the bent sheet, and nearest atoms are in Å from the defect's middle, with z along the normal. Moments are Hirshfeld's. A small v is a vacancy.", "notes": ["HSE06 suits metals poorly, so its formation energies that rest on metallic Pd are less sure, though the levels don't rest on that. In HSE06, r²SCAN+rVV10 and rev-vdW-DF2 that metal has a cohesion of about 3.0, 4.4 and 4.0 eV an atom.", "In the screened hybrid the charge +2 is stable over less than 0.15 eV, which is within the method's error."], "host_values": {"lattice_constants_Å": {"HSE06": [3.649], "r²SCAN+rVV10": [3.633], "rev-vdW-DF2": [3.629]}, "bonds_in_HSE06_Å": {"Hf–S": [2.55]}, "band_gap_eV": {"HSE06": 2.18, "screened hybrid": 3.05, "r²SCAN+rVV10": 1.63, "rev-vdW-DF2": 1.22, "r²SCAN+rVV10 with spin–orbit coupling": 1.56, "G₀W₀ from r²SCAN, on HSE06's structure": 3.04}, "valence_band_from_the_vacuum_eV": {"HSE06": -7.06, "screened hybrid": -7.5, "r²SCAN+rVV10": -6.71, "rev-vdW-DF2": -6.52, "r²SCAN+rVV10 with spin–orbit coupling": -6.64}, "static_screening_length_in_r²SCAN+rVV10_Å": 101.8, "carriers_trapped_by_the_perfect_sheet": {"about": "In the same cells and methods, the sheet with no defect was searched for a pair of holes or of electrons that traps itself, from joined atoms and broken bonds, and in HSE06 for a single carrier, from a few distortions. A positive depth means that they are lower trapped than in the band, and a negative one that the state is metastable. No barrier to trapping was calculated, and none of this was checked against a measurement.", "states": [{"carriers": "two holes", "structure_in_HSE06": "Of the host's atoms, these have drawn together: S–S from 3.65 to 2.09 Å. Of the host's atoms, these have drawn apart: Hf–S from 2.55 to 3.66 Å (×2). The sheet bends by 0.2 Å across the cell.", "transition": "(+2/0)", "above_the_valence_band_eV": {"HSE06": -0.27, "screened hybrid": 0.06, "r²SCAN+rVV10": -0.7}}]}, "formation_energy_eV_per_formula_unit": {"HSE06": -5.32, "r²SCAN+rVV10": -5.21, "rev-vdW-DF2": -4.72}}, "formation_energy_when_neutral_eV": {"from fcc Pd and hcp Hf": {"HSE06": 5.27, "r²SCAN+rVV10": 5.34, "rev-vdW-DF2": 4.82}, "on the two limits": "They are lower bounds, since a guest's own compounds with the host's elements may form first, which can raise them by several eV.", "Hf-rich, with Pd from fcc Pd": {"HSE06": 5.27, "r²SCAN+rVV10": 5.34, "rev-vdW-DF2": 4.82}, "S-rich, with Pd from fcc Pd": {"HSE06": -0.04, "r²SCAN+rVV10": 0.13, "rev-vdW-DF2": 0.11}}, "charge_with_the_Fermi_level_at_mid_gap": {"HSE06": "0", "screened hybrid": "0", "r²SCAN+rVV10": "0", "rev-vdW-DF2": "0"}, "charges_stable_within_the_gap": {"HSE06": [0, -1, -2], "screened hybrid": [2, 0, -1, -2]}, "charge_transition_levels": [{"transition": "(+2/+1)", "caution": "Some of these results are doubtful; see the notes after them.", "from_the_vacuum_eV": {"HSE06": -6.98, "screened hybrid": -7.01, "r²SCAN+rVV10": -6.9, "rev-vdW-DF2": -6.84, "r²SCAN+rVV10 with spin–orbit coupling": -6.89}, "above_the_valence_band_eV": {"HSE06": 0.07, "screened hybrid": 0.49, "r²SCAN+rVV10": -0.19, "rev-vdW-DF2": -0.32, "r²SCAN+rVV10 with spin–orbit coupling": -0.25}, "below_the_conduction_band_eV": {"HSE06": 2.11, "screened hybrid": 2.57, "r²SCAN+rVV10": 1.82, "rev-vdW-DF2": 1.54, "r²SCAN+rVV10 with spin–orbit coupling": 1.82}, "notes_on_the_results": {"caution": ["At the charge +1 the carrier is lower when spread over the cell in HSE06 and r²SCAN+rVV10, where a higher state that holds it is counted. In HSE06 the charge +1 is never the lowest (negative U)."]}}, {"transition": "(+1/0)", "caution": "Some of these results are doubtful; see the notes after them.", "from_the_vacuum_eV": {"HSE06": -7.51, "screened hybrid": -7.7, "r²SCAN+rVV10": -7.77, "rev-vdW-DF2": -7.65, "r²SCAN+rVV10 with spin–orbit coupling": -7.78}, "above_the_valence_band_eV": {"HSE06": -0.45, "screened hybrid": -0.2, "r²SCAN+rVV10": -1.06, "rev-vdW-DF2": -1.13, "r²SCAN+rVV10 with spin–orbit coupling": -1.14}, "below_the_conduction_band_eV": {"HSE06": 2.64, "screened hybrid": 3.25, "r²SCAN+rVV10": 2.69, "rev-vdW-DF2": 2.35, "r²SCAN+rVV10 with spin–orbit coupling": 2.7}, "notes_on_the_results": {"caution": ["In HSE06 and the screened hybrid the perfect sheet's own level for trapped holes is deeper than this one or within 0.2 eV of it, so in this step the defect holds them little better, if at all. At the charge +1 the carrier is lower when spread over the cell in HSE06 and r²SCAN+rVV10, where a higher state that holds it is counted. In HSE06 the charge +1 is never the lowest (negative U)."]}}, {"transition": "(0/-1)", "from_the_vacuum_eV": {"HSE06": -5.57, "screened hybrid": -5.62, "r²SCAN+rVV10": -5.51, "rev-vdW-DF2": -5.49, "r²SCAN+rVV10 with spin–orbit coupling": -5.5}, "above_the_valence_band_eV": {"HSE06": 1.49, "screened hybrid": 1.88, "r²SCAN+rVV10": 1.2, "rev-vdW-DF2": 1.03, "r²SCAN+rVV10 with spin–orbit coupling": 1.14}, "below_the_conduction_band_eV": {"HSE06": 0.69, "screened hybrid": 1.18, "r²SCAN+rVV10": 0.42, "rev-vdW-DF2": 0.19, "r²SCAN+rVV10 with spin–orbit coupling": 0.42}}, {"transition": "(-1/-2)", "from_the_vacuum_eV": {"HSE06": -5.13, "screened hybrid": -5.09, "r²SCAN+rVV10": -4.97, "rev-vdW-DF2": -5.08, "r²SCAN+rVV10 with spin–orbit coupling": -4.96}, "above_the_valence_band_eV": {"HSE06": 1.92, "screened hybrid": 2.4, "r²SCAN+rVV10": 1.74, "rev-vdW-DF2": 1.44, "r²SCAN+rVV10 with spin–orbit coupling": 1.68}, "below_the_conduction_band_eV": {"HSE06": 0.26, "screened hybrid": 0.65, "r²SCAN+rVV10": -0.11, "rev-vdW-DF2": -0.21, "r²SCAN+rVV10 with spin–orbit coupling": -0.12}}, {"transition": "(+2/0)", "from_the_vacuum_eV": {"HSE06": -7.25, "screened hybrid": -7.35, "r²SCAN+rVV10": -7.34, "rev-vdW-DF2": -7.24, "r²SCAN+rVV10 with spin–orbit coupling": -7.34}, "above_the_valence_band_eV": {"HSE06": -0.19, "screened hybrid": 0.14, "r²SCAN+rVV10": -0.63, "rev-vdW-DF2": -0.73, "r²SCAN+rVV10 with spin–orbit coupling": -0.69}, "below_the_conduction_band_eV": {"HSE06": 2.37, "screened hybrid": 2.91, "r²SCAN+rVV10": 2.25, "rev-vdW-DF2": 1.95, "r²SCAN+rVV10 with spin–orbit coupling": 2.26}, "notes_on_the_results": {"caution": ["In HSE06 and the screened hybrid the perfect sheet's own level for trapped holes is deeper than this one or within 0.2 eV of it, so in this step the defect holds them little better, if at all."]}}], "agreement_of_the_methods": "HSE06, r²SCAN+rVV10 and rev-vdW-DF2 agree on the sign of the formation energy from the elements, and span 0.52 eV, or 10% of the largest. HSE06, screened hybrid, r²SCAN+rVV10 and rev-vdW-DF2 agree on its charge at mid-gap. From the vacuum, the 4 functionals' (+2/+1) levels span 0.17 eV, or 8% of HSE06's gap. From the vacuum, the 4 functionals' (+1/0) levels span 0.26 eV, or 12% of HSE06's gap. From the vacuum, the 4 functionals' (0/-1) levels span 0.13 eV, or 6% of HSE06's gap. From the vacuum, the 4 functionals' (-1/-2) levels span 0.16 eV, or 7% of HSE06's gap. From the vacuum, the 4 functionals' (+2/0) levels span 0.11 eV, or 5% of HSE06's gap.", "states": [{"charge": 2, "method": "HSE06", "net_spin_μB": 0, "structure": "One Pd lies on a site of Hf, with 6 S at 2.38 (×2), 2.40 (×3) and 2.43 Å and 2 Hf at 3.60 Å. Of the host's atoms, these have drawn together: S–S from 3.65 to 2.03 Å. Of the host's atoms, these have drawn apart: Hf–S from 2.55 to 3.72 Å and Hf–S from 2.55 to 3.73 Å.", "Bader_charges_e": ["Pd +0.53"], "one_electron_levels_in_the_gap_eV": {"HSE06": ["1.62: empty, 65% on S, 22% on Pd, 14% on Hf", "1.79: empty, 57% on S, 26% on Pd, 17% on Hf"], "r²SCAN+rVV10 with spin–orbit coupling": ["0.91 (×2): empty", "1.08 (×2): empty"]}, "charge_correction_eV": 1.89, "nearest_atoms": ["Pd 0.00 0.00 0.10", "S 1.60 0.24 -1.64", "S 0.58 -1.52 -1.64", "S -1.72 0.99 -1.26", "S 0.06 1.97 1.48", "S -1.67 -1.03 1.48", "S 1.77 -1.02 1.41", "Hf -3.60 -0.02 0.14", "Hf -1.79 3.13 0.14", "Hf 2.01 -3.21 0.10", "Hf 3.78 -0.14 0.10", "Hf -2.03 -3.27 0.34", "Hf 1.81 3.40 0.34"], "next_states_found": [{"higher_by_eV": {"HSE06": 0.13}, "net_spin_μB": 0, "structure": "One Pd lies 0.06 Å along the normal and 0.11 Å sideways from a site of Hf, with 5 S at 2.31, 2.36 (×2) and 2.39 (×2) Å and 5 Hf at 3.61, 3.63 (×3) and 3.70 Å. From it, that site's other neighbours are 1 S at 3.46 Å. Of the host's atoms, these have drawn together: S–S from 3.65 to 2.09 Å. Of the host's atoms, these have drawn apart: Hf–S from 2.55 to 3.65 Å. The sheet bends by 0.2 Å across the cell."}]}, {"charge": 1, "method": "HSE06", "net_spin_μB": 1, "structure": "One Pd lies 0.17 Å sideways from a site of Hf, with 5 S at 2.40 (×4) and 2.55 Å and 5 Hf at 3.47, 3.49, 3.57, 3.59 and 3.73 Å. From it, that site's other neighbours are 1 S at 3.60 Å. Of the host's atoms, these have drawn together: S–S from 3.65 to 2.09 Å. Of the host's atoms, these have drawn apart: Hf–S from 2.55 to 3.59 Å. The sheet bends by 0.1 Å across the cell.", "largest_moments_μB": ["Pd 0.36", "S 0.36", "S 0.06", "S 0.05"], "Bader_charges_e": ["Pd +0.47"], "one_electron_levels_in_the_gap_eV": {"HSE06": ["0.07: up, filled, 82% on S, 11% on Pd, 7% on Hf", "2.11: up, empty, 48% on S, 32% on Hf, 20% on Pd", "1.41: down, empty, 58% on S, 31% on Pd, 11% on Hf"], "r²SCAN+rVV10 with spin–orbit coupling": ["0.07: filled", "0.72: empty", "1.38: empty", "1.49: empty"]}, "charge_correction_eV": 0.49, "nearest_atoms": ["Pd 0.00 0.00 0.07", "S 1.68 -1.19 1.28", "S -1.64 -1.07 1.45", "S 1.67 0.85 -1.42", "S -1.73 0.86 -1.34", "S 0.03 2.08 1.54", "S -0.24 -3.15 -1.65", "Hf 1.79 2.97 -0.03", "Hf -1.79 2.99 0.04", "Hf 3.56 -0.18 -0.07", "Hf -3.59 -0.13 0.06", "Hf -1.82 -3.25 0.33", "Hf 1.88 -3.40 0.05"], "next_states_found": [{"higher_by_eV": {"HSE06": 0.45}, "net_spin_μB": 1, "structure": "One Pd lies 0.05 Å along the normal and 0.10 Å sideways from a site of Hf, with 6 S at 2.36, 2.42 (×2), 2.44, 2.61 and 2.63 Å and 5 Hf at 3.49, 3.58, 3.71, 3.73 and 3.75 Å. Of the host's atoms, these have drawn together: S–S from 3.65 to 2.07 Å. Of the host's atoms, these have drawn apart: Hf–S from 2.55 to 3.60 Å and Hf–S from 2.55 to 3.86 Å. The sheet bends by 0.2 Å across the cell."}]}, {"charge": 0, "method": "HSE06", "net_spin_μB": 0, "structure": "One Pd lies on a site of Hf, with 6 S at 2.42 Å and 6 Hf at 3.61 Å.", "Bader_charges_e": ["Pd +0.58"], "one_electron_levels_in_the_gap_eV": {"HSE06": ["1.91 (×2): empty, 54% on S, 24% on Pd, 22% on Hf"], "r²SCAN+rVV10 with spin–orbit coupling": ["1.19 (×4): empty"]}, "nearest_atoms": ["Pd 0.00 0.00 0.01", "S 0.00 -1.98 -1.38", "S 1.72 0.99 -1.39", "S -1.72 0.99 -1.38", "S 1.72 -0.99 1.40", "S 0.00 1.98 1.40", "S -1.72 -0.99 1.40", "Hf -1.80 3.13 0.01", "Hf -3.61 0.00 0.01", "Hf 3.61 0.00 0.01", "Hf 1.80 3.13 0.00", "Hf -1.81 -3.13 0.01", "Hf 1.81 -3.13 0.01"], "next_states_found": [{"higher_by_eV": {"HSE06": 1.05}, "net_spin_μB": 0, "structure": "One Pd lies on a site of Hf, with 4 S at 2.38 and 2.40 (×3) Å and 6 Hf at 3.50, 3.54 (×2), 3.58 (×2) and 3.70 Å. From it, that site's other neighbours are 2 S at 3.02 and 3.52 Å. Of the host's atoms, these have drawn together: S–S from 3.65 to 2.10 Å. Of the host's atoms, these have drawn apart: Hf–S from 2.55 to 3.51 Å. The sheet bends by 0.2 Å across the cell."}]}, {"charge": -1, "method": "HSE06", "net_spin_μB": 1, "structure": "One Pd lies on a site of Hf, with 6 S at 2.43 (×4) and 2.69 (×2) Å and 6 Hf at 3.55 (×2) and 3.58 (×4) Å.", "largest_moments_μB": ["Pd 0.44", "S 0.18", "S 0.18"], "Bader_charges_e": ["Pd +0.54"], "one_electron_levels_in_the_gap_eV": {"HSE06": ["0.56: up, filled, 66% on S, 25% on Pd, 9% on Hf", "2.12: up, empty, 49% on S, 32% on Hf, 20% on Pd", "2.02: down, empty, 47% on S, 33% on Pd, 20% on Hf"], "r²SCAN+rVV10 with spin–orbit coupling": ["0.62: filled", "1.34: empty", "1.39: empty", "1.53: empty"]}, "charge_correction_eV": 0.47, "nearest_atoms": ["Pd 0.00 0.00 0.00", "S 1.77 0.97 -1.36", "S 0.05 -2.01 -1.36", "S -0.05 2.01 1.36", "S -1.77 -0.97 1.36", "S 1.87 -1.08 1.60", "S -1.87 1.08 -1.60", "Hf 1.77 3.07 0.00", "Hf -1.77 -3.07 0.00", "Hf -1.81 3.08 -0.14", "Hf 1.81 -3.08 0.14", "Hf 3.58 -0.03 0.14", "Hf -3.58 0.03 -0.14"]}, {"charge": -2, "method": "HSE06", "net_spin_μB": 0, "structure": "One Pd lies on a site of Hf, with 4 S at 2.41 Å and 6 Hf at 3.47 (×2), 3.57 (×2) and 3.59 (×2) Å. From it, that site's other neighbours are 2 S at 3.13 and 3.15 Å. The sheet bends by 0.3 Å across the cell.", "Bader_charges_e": ["Pd +0.38"], "one_electron_levels_in_the_gap_eV": {"HSE06": ["0.61: filled, 58% on S, 35% on Pd, 7% on Hf"], "r²SCAN+rVV10 with spin–orbit coupling": ["0.80 (×2): filled"]}, "charge_correction_eV": 1.92, "nearest_atoms": ["Pd 0.00 0.00 -0.01", "S 1.84 0.88 -1.28", "S 0.16 -2.04 -1.28", "S -0.14 2.03 1.28", "S -1.82 -0.89 1.28", "S -2.14 1.24 -1.93", "S 2.16 -1.25 1.92", "Hf 1.74 2.99 0.00", "Hf -1.72 -3.01 0.00", "Hf -1.83 3.04 -0.34", "Hf -3.55 0.06 -0.34", "Hf 1.85 -3.06 0.34", "Hf 3.58 -0.08 0.34"], "next_states_found": [{"higher_by_eV": {"HSE06": 0.2}, "net_spin_μB": 2, "structure": "One Pd lies on a site of Hf, with 6 S at 2.61 Å and 6 Hf at 3.53 Å."}]}], "lowest_neutral_shapes_of_the_search": [{"method": "r²SCAN+rVV10, roughly, in the small cell", "above_the_lowest_eV": 0.0, "net_spin_μB": 0, "structure": "One Pd lies on a site of Hf, with 6 S at 2.44 Å and 6 Hf at 3.60 Å."}, {"method": "r²SCAN+rVV10, roughly, in the small cell", "above_the_lowest_eV": 1.44, "net_spin_μB": 0, "structure": "One S lies 0.34 Å outwards and 0.97 Å sideways from a site of S, with 1 S at 2.12 Å and 2 Hf at 2.51 and 2.72 Å. One Pd lies 0.05 Å along the normal from a site of Hf, with 5 S at 2.39 (×2), 2.42, 2.44 and 2.92 Å and 6 Hf at 3.41, 3.53, 3.55, 3.58 (×2) and 3.69 Å. Those two sites are 2.55 Å apart. Of the host's atoms, these have drawn apart: Hf–S from 2.54 to 3.51 Å."}, {"method": "r²SCAN+rVV10, roughly, in the small cell", "above_the_lowest_eV": 2.2, "net_spin_μB": 0, "structure": "One Pd lies 1.08 Å along the normal and 0.90 Å sideways from a site of Hf, with 4 S at 2.27, 2.32, 2.38 and 2.54 Å and 2 Hf at 2.99 and 3.04 Å. From it, that site's other neighbours are 2 S at 3.19 and 4.09 Å. Of the host's atoms, these have drawn together: S–S from 3.56 to 2.13 Å. The sheet bends by 0.2 Å across the cell."}], "run_times": ["r²SCAN+rVV10 single point in our DFT code (36 atoms): 14 s on 4 vCPUs (AMD EPYC).", "r²SCAN+rVV10 rough relaxations of the search, up to eight in turn, in our DFT code, 18 runs (36 atoms): 38 to 981 s each on 4 vCPUs (AMD EPYC 9755).", "relaxations with a learned potential, and not DFT (36 atoms): 2 s on one shared H100.", "r²SCAN+rVV10 single point in our DFT code, 7 runs (108 atoms): 43 to 161 s each on 16 vCPUs (AMD EPYC, AMD EPYC 9755, Intel Xeon 6975P-C).", "r²SCAN+rVV10 relaxation in our DFT code, 9 runs (108 atoms): 113 to 315 s each on 16 vCPUs (AMD EPYC 9755, Intel Xeon 6975P-C).", "HSE06 single point in our DFT code (108 atoms): 17 s on one H200.", "HSE06 relaxation in our DFT code, 16 runs (108 atoms): 12 to 28 s each on one H100.", "HSE06 search for a lower electronic state in our DFT code, 5 runs (108 atoms): 32 to 51 s each on one H100.", "r²SCAN+rVV10 search for a lower electronic state in our DFT code, 7 runs (108 atoms): 308 to 679 s each on 16 vCPUs (AMD EPYC 9755, Intel Xeon 6975P-C).", "screened hybrid single point in our DFT code (108 atoms): 38 s on one H200.", "screened hybrid single point with a search for a lower electronic state in our DFT code, 5 runs (108 atoms): 48 to 92 s each on one H100.", "rev-vdW-DF2 single point in our DFT code (108 atoms): 30 s on 16 vCPUs (AMD EPYC).", "rev-vdW-DF2 relaxation with a search for a lower electronic state in our DFT code, 5 runs (108 atoms): 85 to 353 s each on 16 vCPUs (AMD EPYC 9755).", "r²SCAN+rVV10 spin–orbit single point in our DFT code (108 atoms): 22 s on one H100.", "r²SCAN+rVV10 spin–orbit single point with a search for a lower electronic state in our DFT code, 5 runs (108 atoms): 20 to 35 s each on one H100."]}